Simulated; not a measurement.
{"formula": "Li5SbS4Cl2", "space_group": "Amm2", "property": "effective masses", "method": {"name": "r²SCAN without spin–orbit coupling or phonons, as the bare bands' conductivity masses, averaged over each edge's carriers at 300 K", "program": "The DFT code and BoltzTraP2 26.3.1", "known_error": "In our tests against HSE06 with spin–orbit coupling, r²SCAN's mean masses were 8% off for the electrons of 12 semiconductors and 13% off for the holes of nine, which were mostly too light."}, "notes": ["A carrier's mass is the harmonic mean over directions.", "The distance to the next band is the least at one k-point, among the states within 0.1 eV of the edge.", "Coordinates of k are in the reciprocal axes of the conventional cell.", "The remaining notes are on the crystal's structure and ground state.", "The gap in r²SCAN is typically 20 to 30% too narrow, by our tests."], "caution": "Some of these results are doubtful; see the notes after them.", "values": {"electron_mass_mₑ": 1.4, "electron_masses_by_direction_mₑ": {"along a": 0.62, "along b": 1.9, "along c": 17}, "electron_density_of_states_mass_mₑ": 2.9, "effective_density_of_conduction_states_at_300_K_per_cm3": 1.3e+20, "conduction_bottom_at": "zone-boundary point k = (0, 1, 0)", "distance_to_the_next_conduction_band_eV": 1.56, "hole_mass_mₑ": 2.9, "hole_masses_by_direction_mₑ": {"along b": 1.6, "along c": 3.7, "along a": 6.6}, "hole_density_of_states_mass_mₑ": 4.1, "effective_density_of_valence_states_at_300_K_per_cm3": 2.1e+20, "valence_top_at": "near k = (0.48, 1, 0.13)", "distance_to_the_next_valence_band_eV": 0.29}, "structure": {"cell": {"a": 7.339, "b": 10.813, "c": 6.045}, "sites": [["Li", "2a", 0, 0, 0], ["Li", "8f", 0.2457, 0.1926, 0.4925], ["Sb", "2b", 0.5, 0, 0.9486], ["S", "4c", 0.2403, 0, 0.7231], ["S", "4e", 0.5, 0.1759, 0.177], ["Cl", "4d", 0, 0.1754, 0.2254]], "relaxed_in": "r²SCAN", "starting_structure": "a calculated one, made by putting other elements into a structure from the Materials Project or the Crystallography Open Database and relaxing it with the learned potential PET-OMat"}, "ground_state": {"method": "r²SCAN", "program": "dft", "energy_above_hull_meV_per_atom": 21, "magnetic_order": "none"}, "notes_on_the_results": {"notes": ["HSE06 puts the conduction bottom near k = (0, 1, 0.2), so the electrons' masses may differ from these."]}, "run_times": {"this_property": ["r²SCAN single point with band energies, 2 runs (12 atoms, 45 k-points): 10 s (bands at 2 k-points) and 12 s (bands at 51 k-points) on 4 vCPUs (Intel Xeon).", "r²SCAN single point with band energies, 4 runs (12 atoms, 45 k-points): from 10 s (bands at 249 k-points) to 35 s (bands at 320 k-points) on 16 vCPUs (Intel Xeon), summing to 1.8 min.", "BoltzTraP2, band interpolation and Boltzmann transport (12 atoms, 5 bands, 542 irreducible k-points): 5 s on 4 vCPUs (AMD EPYC).", "Together these used 30 vCPU-minutes."]}}